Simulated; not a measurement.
{"material": "amorphous SiO₂/largely crystalline HfO₂ with an oxide layer of 50% Tl and 50% Y", "family": "dipole layers between amorphous silica and largely crystalline hafnia", "design": {"dopant": "Y", "codopant": "Tl", "share": 50}, "added_cations_1e14_per_cm2": {"Tl": 3.63, "Y": 3.63}, "method": "Learned potentials made this structure. NEP89 quenched the two films, and PET-MAD relaxed them, and then, with every mass set to 25 u, melted the middle of the stack at 5000 K, held it at 3200 K for 4.5 ps, cooled it to 1400 K in 9 ps and then to 100 K, and relaxed it. r²SCAN at 500 eV (PAW, Γ point, dipole correction) then relaxed it for up to 12 steps, towards 0.12 eV/Å. Atoms tagged 0 stayed where the potentials put them, and those tagged 2 moved as one body. The undoped stacks' and crystalline oxides' values were calculated beforehand in the DFT code, with the same PAW files. A threshold shift is the vacuum step of a blank, which is the same stack with a layer of HfO₂, less this stack's.", "check_against_measurements": "This method missed its check: for six elements, differences between mean shifts were 0.32 V off, where 0.25 was allowed and predicting no change gives 0.44. That supports a large change's direction, and not its size. The other quantities are unchecked. No measured shift was compared for Tl. Measured with Y alone, in other stacks: −0.14 V for 0.1 nm of its oxide, and −0.22 V for 0.7 nm (Zheng et al., IEEE Transactions on Electron Devices, 2022).", "limits": "There is no silicon channel, gate metal or fixed charge, and the layer was put at the interface by hand. The potentials have no explicit long-range electrostatics. PET-MAD's energies favour large dipoles more than r²SCAN's do, so it probably exaggerates differences between layers. The slab's free faces can set its gap. The melt's height is fixed by an assumed volume for each oxide, which the added thickness mostly repeats.", "note": "This is one small glass. Its step scatters from glass to glass by 0.6 to 1.2 V, depending on the layer, so only the mean of many is a prediction. A state's shares are as the DFT code divides it among the atoms, and another division would give other shares.", "zero_of_the_shifts": "The blank only adds HfO₂ to HfO₂, which should shift nothing, yet its vacuum step lies 0.26 ± 0.05 V from that of the stack with no layer, for an unknown cause. So the zero of these shifts is unsure by about that much, and those from the blank were mostly more negative than the measured ones.", "threshold_shift_of_all_cells_V": {"mean": -0.823, "standard_error": 0.08, "cells": 124, "mean_from_the_stack_with_no_layer": -0.56}, "r2SCAN": {"vacuum_step_hafnia_less_silica_eV": -0.965, "slab_gap_eV": 3.831, "highest_filled_state_shares": {"Si": 0.0, "O": 0.92, "Hf": 0.05, "Y": 0.02, "Tl": 0.0}, "lowest_empty_state_shares": {"Si": 0.01, "O": 0.34, "Hf": 0.04, "Y": 0.1, "Tl": 0.51}, "threshold_shift_V": -1.437, "largest_force_left_eV_per_angstrom": 0.079, "dopants": {"Tl": {"effective_coordination_number": 3.48, "oxygen_bond_angstrom": 2.708, "share_of_its_oxygens_on_Si": 0.71, "share_of_its_oxygens_on_Hf": 0.29}, "Y": {"effective_coordination_number": 5.01, "oxygen_bond_angstrom": 2.254, "share_of_its_oxygens_on_Si": 0.35, "share_of_its_oxygens_on_Hf": 0.59}}, "Si_O_Si_bridges": 44, "oxygens_on_one_Si": 8, "O_O_bonds": 0}, "structure_from_the_learned_potentials": {"cell_angstrom": [10.5, 10.5, 29.0], "elements": "Si O O O O O Si Si Si O O Si O O O O Si O Si O O Si Si O O O Si O O Si O O Si Si O Si O Si O O Si Si Si O O O O O Si O O O O O O O O O Si O O O Si O Si O Si O O O Si O Hf Hf Hf O O O O O O O O O O O O Hf Hf Hf O O Hf Hf Hf O Hf Hf O Hf Hf O O O O O Hf O O O Hf Hf O Hf O O O Hf O Hf O O O O O O O O Hf O O O O O O Hf Hf Hf O Hf O O O O Y Y O Tl Tl Y Tl Tl O O O Y O O O O", "tags": "1110001011101001010110000001010001111000110010010101001010110110100101012222112221122111111211222121212111221111211122122111122222122121222111221111111111111111", "positions_angstrom": [[9.179, 5.786, 11.245], [9.006, 5.068, 9.789], [4.886, 9.922, 10.266], [1.648, 9.165, 5.592], [3.771, 7.743, 5.214], [7.476, 1.032, 5.855], [3.288, 2.524, 12.081], [8.667, 5.42, 8.268], [3.7, 6.007, 15.147], [2.374, 1.572, 11.133], [6.834, 3.839, 10.458], [5.131, 8.196, 6.001], [0.98, 0.011, 12.642], [7.151, 5.95, 8.148], [3.136, 3.356, 7.157], [9.051, 7.351, 10.808], [9.757, 3.975, 6.245], [8.22, 5.507, 12.505], [4.71, 3.02, 7.129], [4.631, 2.806, 11.227], [1.782, 4.31, 9.434], [0.182, 9.459, 6.208], [2.316, 7.725, 5.91], [6.136, 0.165, 7.877], [9.752, 8.157, 5.87], [8.655, 4.036, 7.434], [6.038, 0.501, 6.317], [2.232, 9.631, 10.371], [9.465, 2.635, 5.44], [1.628, 4.851, 10.997], [4.958, 1.707, 6.191], [1.26, 6.576, 5.491], [10.224, 6.617, 6.055], [3.668, 8.974, 10.722], [3.675, 1.954, 13.496], [5.796, 2.701, 10.121], [9.953, 9.483, 14.626], [5.891, 5.716, 7.159], [1.317, 1.88, 8.458], [0.708, 3.971, 6.962], [6.273, 10.357, 9.497], [2.326, 7.292, 12.574], [0.189, 0.71, 8.617], [9.818, 6.382, 7.627], [9.208, 9.51, 12.114], [0.458, 9.828, 7.783], [9.933, 0.17, 5.492], [6.616, 1.282, 10.2], [9.016, 1.282, 6.208], [2.415, 3.909, 12.047], [6.062, 6.858, 5.985], [0.066, 0.509, 10.204], [9.345, 1.273, 7.829], [4.539, 5.926, 8.05], [3.841, 7.617, 9.871], [2.402, 7.455, 7.52], [0.861, 7.942, 12.911], [9.585, 5.311, 5.317], [1.412, 0.312, 11.127], [2.211, 6.35, 11.247], [4.741, 8.423, 7.571], [7.006, 8.16, 12.391], [10.479, 9.326, 13.138], [5.104, 2.772, 8.673], [8.113, 8.59, 11.318], [5.697, 9.625, 5.494], [1.774, 3.389, 8.028], [0.117, 5.049, 11.601], [5.662, 4.224, 6.559], [3.484, 8.437, 12.257], [3.788, 7.325, 8.327], [7.454, 9.337, 9.989], [4.33, 4.532, 23.346], [7.83, 9.784, 23.365], [6.079, 1.867, 22.25], [7.83, 0.752, 21.972], [2.562, 7.391, 19.832], [0.258, 7.666, 17.918], [6.081, 8.49, 23.734], [4.331, 3.278, 21.762], [7.833, 8.533, 21.779], [7.038, 8.764, 15.409], [9.538, 2.152, 20.169], [6.077, 5.679, 23.779], [6.076, 0.433, 23.786], [4.31, 10.195, 18.04], [6.07, 2.148, 20.054], [2.592, 6.078, 18.276], [4.339, 8.875, 19.611], [6.134, 6.145, 18.589], [6.109, 7.419, 20.165], [4.33, 0.751, 21.964], [9.503, 6.099, 18.498], [0.857, 3.578, 19.652], [4.329, 9.786, 23.361], [0.829, 0.752, 21.965], [0.829, 4.533, 23.352], [7.792, 3.522, 19.656], [4.332, 8.531, 21.778], [6.092, 0.972, 18.211], [7.828, 4.531, 23.35], [2.587, 4.642, 19.816], [2.58, 0.436, 23.782], [7.866, 2.152, 18.137], [6.142, 9.964, 19.703], [4.448, 2.318, 18.012], [2.581, 7.121, 22.259], [9.576, 3.24, 23.725], [9.569, 4.635, 19.907], [0.798, 5.09, 18.087], [4.336, 3.534, 19.636], [0.763, 8.798, 19.566], [9.583, 8.492, 23.735], [7.842, 8.846, 19.676], [7.837, 7.484, 18.162], [0.714, 2.242, 18.17], [7.83, 6.007, 21.966], [9.579, 1.87, 22.254], [3.949, 4.444, 15.269], [9.581, 7.123, 22.26], [2.581, 5.68, 23.78], [9.57, 9.947, 19.997], [8.076, 10.125, 17.915], [9.563, 7.348, 20.141], [2.612, 2.14, 20.03], [2.581, 3.24, 23.717], [0.825, 3.279, 21.768], [9.581, 0.435, 23.786], [2.58, 1.869, 22.248], [7.829, 3.28, 21.765], [4.398, 5.111, 18.177], [9.579, 5.68, 23.78], [0.831, 6.004, 21.966], [0.663, 10.233, 18.032], [0.83, 8.53, 21.778], [9.58, 0.951, 18.572], [0.83, 9.786, 23.361], [6.08, 7.122, 22.258], [6.078, 3.238, 23.719], [2.44, 0.888, 18.233], [6.084, 4.681, 19.999], [7.773, 4.969, 18.117], [4.331, 6.005, 21.961], [2.58, 8.492, 23.732], [9.1, 8.613, 16.403], [5.016, 8.975, 16.183], [4.793, 7.691, 17.991], [8.694, 2.654, 11.527], [0.199, 5.174, 14.902], [4.119, 2.281, 15.578], [5.619, 5.592, 11.494], [7.317, 0.364, 14.124], [2.786, 6.637, 16.352], [2.521, 9.875, 19.748], [5.776, 0.74, 16.167], [7.205, 6.902, 14.189], [2.813, 6.395, 13.802], [8.893, 6.623, 15.591], [5.093, 6.899, 15.057], [2.656, 0.998, 16.313]]}, "structure_after_r2SCAN": {"cell_angstrom": [10.5, 10.5, 29.0], "elements": "Si O O O O O Si Si Si O O Si O O O O Si O Si O O Si Si O O O Si O O Si O O Si Si O Si O Si O O Si Si Si O O O O O Si O O O O O O O O O Si O O O Si O Si O Si O O O Si O Hf Hf Hf O O O O O O O O O O O O Hf Hf Hf O O Hf Hf Hf O Hf Hf O Hf Hf O O O O O Hf O O O Hf Hf O Hf O O O Hf O Hf O O O O O O O O Hf O O O O O O Hf Hf Hf O Hf O O O O Y Y O Tl Tl Y Tl Tl O O O Y O O O O", "tags": "1110001011101001010110000001010001111000110010010101001010110110100101012222112221122111111211222121212111221111211122122111122222122121222111221111111111111111", "positions_angstrom": [[9.208, 5.784, 11.249], [8.977, 5.061, 9.797], [4.953, 9.978, 10.28], [1.648, 9.165, 5.592], [3.771, 7.743, 5.214], [7.476, 1.032, 5.855], [3.226, 2.594, 11.983], [8.667, 5.42, 8.268], [3.648, 6.051, 15.0], [2.098, 1.819, 11.104], [6.776, 3.852, 10.527], [5.131, 8.196, 6.001], [0.986, 0.021, 12.598], [7.151, 5.95, 8.148], [3.136, 3.356, 7.157], [9.101, 7.344, 10.783], [9.757, 3.975, 6.245], [8.282, 5.547, 12.544], [4.71, 3.02, 7.129], [4.613, 2.578, 11.167], [1.784, 4.359, 9.376], [0.182, 9.459, 6.208], [2.316, 7.725, 5.91], [6.136, 0.165, 7.877], [9.752, 8.157, 5.87], [8.655, 4.036, 7.434], [6.038, 0.501, 6.317], [2.316, 9.846, 10.297], [9.465, 2.635, 5.44], [1.65, 4.942, 10.918], [4.958, 1.707, 6.191], [1.26, 6.576, 5.491], [10.224, 6.617, 6.055], [3.686, 9.079, 10.675], [3.486, 1.972, 13.394], [5.814, 2.674, 10.112], [9.948, 9.522, 14.564], [5.891, 5.716, 7.159], [1.317, 1.88, 8.458], [0.708, 3.971, 6.962], [6.332, 10.369, 9.483], [2.289, 7.365, 12.46], [0.189, 0.71, 8.617], [9.818, 6.382, 7.627], [9.179, 9.517, 12.079], [0.458, 9.828, 7.783], [9.933, 0.17, 5.492], [6.722, 1.303, 10.142], [9.016, 1.282, 6.208], [2.626, 4.117, 11.906], [6.062, 6.858, 5.985], [0.016, 0.486, 10.188], [9.345, 1.273, 7.829], [4.539, 5.926, 8.05], [3.851, 7.702, 9.852], [2.402, 7.455, 7.52], [0.83, 7.967, 12.873], [9.585, 5.311, 5.317], [1.378, 0.408, 11.097], [2.101, 6.494, 11.092], [4.741, 8.423, 7.571], [7.003, 8.085, 12.318], [10.464, 9.354, 13.08], [5.104, 2.772, 8.673], [8.125, 8.559, 11.279], [5.697, 9.625, 5.494], [1.774, 3.389, 8.028], [0.15, 5.023, 11.563], [5.662, 4.224, 6.559], [3.42, 8.545, 12.193], [3.788, 7.325, 8.327], [7.489, 9.314, 9.946], [3.928, 4.656, 23.079], [7.428, 9.909, 23.097], [5.677, 1.992, 21.982], [7.428, 0.877, 21.705], [2.217, 7.508, 19.649], [0.187, 7.618, 17.763], [5.679, 8.614, 23.466], [3.928, 3.403, 21.494], [7.431, 8.658, 21.512], [7.054, 8.846, 15.184], [9.135, 2.288, 19.922], [5.675, 5.803, 23.512], [5.674, 0.558, 23.518], [3.908, 10.377, 17.806], [5.682, 2.274, 19.83], [2.052, 6.214, 18.039], [3.933, 9.009, 19.358], [5.704, 6.256, 18.336], [5.71, 7.544, 19.905], [3.928, 0.876, 21.697], [9.084, 6.175, 18.067], [0.409, 3.67, 19.366], [3.927, 9.91, 23.094], [0.427, 0.877, 21.698], [0.427, 4.658, 23.084], [7.378, 3.66, 19.392], [3.93, 8.656, 21.51], [5.702, 1.107, 18.051], [7.426, 4.656, 23.082], [2.103, 4.781, 19.546], [2.177, 0.56, 23.515], [7.477, 2.256, 17.908], [5.75, 10.08, 19.476], [4.215, 2.533, 17.754], [2.179, 7.246, 21.991], [9.174, 3.364, 23.457], [9.148, 4.761, 19.545], [0.372, 5.067, 17.706], [3.913, 3.702, 19.375], [0.388, 8.877, 19.366], [9.18, 8.616, 23.468], [7.448, 8.924, 19.428], [7.435, 7.605, 17.889], [0.259, 2.278, 17.929], [7.428, 6.132, 21.699], [9.177, 1.995, 21.986], [4.061, 4.52, 15.036], [9.179, 7.247, 21.992], [2.179, 5.805, 23.512], [9.178, 10.056, 19.773], [7.683, 10.207, 17.68], [9.158, 7.463, 19.811], [2.222, 2.267, 19.702], [2.179, 3.364, 23.45], [0.423, 3.404, 21.5], [9.178, 0.559, 23.519], [2.178, 1.993, 21.98], [7.427, 3.404, 21.497], [3.945, 5.292, 17.998], [9.177, 5.804, 23.512], [0.429, 6.129, 21.698], [0.173, 10.24, 17.709], [0.428, 8.655, 21.51], [9.145, 1.039, 18.365], [0.427, 9.911, 23.093], [5.678, 7.247, 21.99], [5.676, 3.362, 23.451], [1.965, 0.981, 17.963], [5.68, 4.809, 19.757], [7.308, 5.062, 17.816], [3.929, 6.129, 21.693], [2.178, 8.617, 23.464], [9.038, 8.801, 16.322], [5.024, 9.088, 16.034], [4.434, 7.866, 17.743], [8.736, 2.653, 11.49], [0.201, 5.153, 14.883], [3.912, 2.38, 15.44], [5.533, 5.608, 11.513], [7.216, 0.477, 14.003], [2.513, 6.511, 16.083], [2.088, 9.989, 19.483], [5.519, 0.802, 15.95], [7.202, 6.911, 14.194], [2.872, 6.42, 13.594], [8.845, 6.64, 15.8], [5.015, 7.0, 15.038], [2.232, 1.335, 16.109]]}, "run_times": ["melt and quench of 2 cells with the learned potential PET-MAD, 64 runs (160 atoms): 2,143 to 5,660 s each on 4 vCPUs (AMD EPYC, Intel Xeon).", "r²SCAN relaxation, 124 runs (160 atoms): 97 to 1,588 s each on 16 vCPUs (AMD EPYC, Intel Xeon).", "HSE06 single point, 4 runs (160 atoms): 531 to 1,010 s each on 16 vCPUs (AMD EPYC, Intel Xeon)."]}